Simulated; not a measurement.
{"material": "amorphous Ho₂O₃ on GaN", "family": "amorphous insulators on GaN and silicon carbide", "design": {"channel": "GaN", "host": "Ho", "guest": null, "share": 0.1, "nitrogen": 0}, "what": "one cell of amorphous Ho₂O₃", "formula": "Ho38O57", "method": "Quenched from the melt with the learned potential PET-MAD, which also gave the vibrations, and relaxed with its cell in r²SCAN (our DFT code). The gap with vibrations is from one snapshot, so its difference from the gap at rest is noisy. A gap is at Γ. It passes over one filled level for every 20 anions, and up to as many empty ones that are spread over fewer than ten atoms. The optical permittivity is from r²SCAN in VASP.", "check_against_measurements": {"summary": "Barriers for holes were compared with 18 photoemission values from three groups, mostly of simple oxides on GaN. A change of insulator within one group's values was 0.63 eV off, against 1.03 eV for predicting no change, but among the metal oxides alone it was hardly better than predicting no change. Barriers for electrons failed the same check (1.6 eV off, no better than no change), and oxynitrides, the interface's own dipole and the other properties are unchecked.", "properties": {"barrier for holes": {"bar": "missed, with an error in a change of 0.63 eV, where 0.5 was allowed and predicting no change gives 1.03", "least_change_taken_as_resolved": "0.65 eV"}}, "failed": {"barrier for electrons": "an error in a change of 1.63 eV, against a bar of 0.50 and 1.60 for predicting no change"}}, "known_limit": "Against 12 measured cases on GaN and SiC, ten of this method's conduction edges were within about 0.8 eV, as often high as low. MgO's was about 3 eV too low, and that of an oxide of Al and Ti 1.5 eV too high. So a change in the barrier for electrons between insulators was no better than predicting none. Where our DFT code holds a lanthanide's 4f shell in the core, it uses pslibrary's PAW files with an added f projector. That projector was set by agreement with VASP, so a repeat in VASP isn't wholly independent.", "caveats": ["The learned potential treated Ho as Y. DFT has Ho with its 4f shell in the core, so the edges leave out any 4f levels.", "By our own rule, a cell is partly crystallised if its cations' strongest Bragg peak is over half a perfect crystal's. Glassy ones have 0.15 to 0.4 of it, and some lie between.", "The hybrid's gaps of these glasses can miss those of real films by about 2 eV either way. Silica's is 9.9 eV against a measured 8.9 (Afanas'ev and Stesmans, 2000), and MgO's barriers on GaN are 2.3 eV for holes and 0.1 for electrons, against a measured 1.2 and 2.8 (Supardan and colleagues, 2019)."], "quench_ps": 13.8, "partly_crystallised": false, "density_g_cm3": 8.421, "optical_permittivity_zz": 3.809, "gap_ev": {"r2scan": 3.651, "hse06": 4.644, "dielectric_dependent_pbe0": 5.489, "dielectric_dependent_pbe0_with_vibrations": 5.266}, "cations": {"Ho": {"anions_around": 5.895, "median_bond_angstrom": 2.254}}, "largest_force_left_ev_angstrom": 0.035, "structure_from_learned_potential": {"lattice_angstrom": [[11.362, 0.0, 0.0], [0.0, 11.362, 0.0], [0.0, 0.0, 11.362]], "sites_fractional": [["O", 0.6936, 0.4842, 0.1953], ["Ho", 0.8823, 0.9598, 0.8852], ["Ho", 0.3537, 0.5584, 0.9515], ["O", 0.4847, 0.8883, 0.7623], ["Ho", 0.2019, 0.0837, 0.5613], ["Ho", 0.4866, 0.8466, 0.1778], ["O", 0.0194, 0.3122, 0.2577], ["O", 0.0235, 0.8149, 0.283], ["Ho", 0.7543, 0.8443, 0.5878], ["O", 0.9706, 0.4673, 0.4622], ["Ho", 0.3523, 0.5979, 0.2437], ["Ho", 0.6237, 0.3159, 0.841], ["Ho", 0.3168, 0.8297, 0.8321], ["O", 0.0775, 0.7014, 0.5357], ["O", 0.7076, 0.234, 0.2428], ["Ho", 0.9395, 0.6784, 0.8742], ["O", 0.6601, 0.739, 0.1741], ["Ho", 0.8863, 0.1519, 0.6197], ["Ho", 0.0784, 0.197, 0.1027], ["O", 0.4728, 0.4156, 0.6208], ["O", 0.2488, 0.948, 0.9721], ["O", 0.7931, 0.7478, 0.4137], ["O", 0.6099, 0.7094, 0.5864], ["O", 0.9316, 0.3116, 0.7111], ["Ho", 0.9552, 0.6554, 0.3938], ["O", 0.2294, 0.9551, 0.7122], ["Ho", 0.6138, 0.8508, 0.9108], ["Ho", 0.646, 0.6242, 0.3523], ["Ho", 0.1412, 0.8693, 0.1171], ["O", 0.2269, 0.4708, 0.3201], ["O", 0.5342, 0.4817, 0.8853], ["Ho", 0.8319, 0.3822, 0.3072], ["O", 0.4859, 0.7377, 0.344], ["Ho", 0.8774, 0.4704, 0.631], ["Ho", 0.2034, 0.6004, 0.6643], ["O", 0.7164, 0.9636, 0.776], ["Ho", 0.3713, 0.3926, 0.4525], ["O", 0.4618, 0.2003, 0.8085], ["O", 0.4913, 0.4868, 0.3447], ["Ho", 0.984, 0.0136, 0.3595], ["O", 0.7959, 0.2449, 0.4665], ["O", 0.1835, 0.2104, 0.7191], ["O", 0.3344, 0.9626, 0.4529], ["O", 0.0372, 0.1644, 0.4894], ["Ho", 0.4651, 0.8213, 0.5201], ["Ho", 0.3306, 0.3273, 0.7295], ["O", 0.5181, 0.9857, 0.0274], ["O", 0.5998, 0.9704, 0.534], ["O", 0.7383, 0.686, 0.9168], ["O", 0.2209, 0.6025, 0.0892], ["O", 0.9299, 0.5668, 0.2275], ["Ho", 0.4066, 0.1447, 0.0018], ["O", 0.4744, 0.7316, 0.9992], ["Ho", 0.6442, 0.3399, 0.5422], ["Ho", 0.6978, 0.0861, 0.3951], ["O", 0.0984, 0.9381, 0.4924], ["O", 0.5253, 0.2346, 0.4256], ["O", 0.227, 0.4255, 0.5805], ["O", 0.2231, 0.2083, 0.9706], ["O", 0.9908, 0.0249, 0.7343], ["O", 0.5575, 0.0092, 0.2677], ["O", 0.6847, 0.206, 0.6863], ["O", 0.3714, 0.6462, 0.7724], ["Ho", 0.55, 0.3488, 0.2008], ["Ho", 0.673, 0.0846, 0.1192], ["O", 0.7375, 0.4843, 0.4535], ["Ho", 0.1047, 0.3373, 0.4345], ["Ho", 0.149, 0.0727, 0.8509], ["Ho", 0.0686, 0.362, 0.8366], ["O", 0.2918, 0.8033, 0.2243], ["Ho", 0.5653, 0.0545, 0.7028], ["O", 0.9902, 0.0961, 0.9687], ["O", 0.7006, 0.4521, 0.7065], ["O", 0.1132, 0.0377, 0.2108], ["Ho", 0.0593, 0.8526, 0.6617], ["O", 0.3121, 0.7071, 0.5328], ["O", 0.1359, 0.7398, 0.7994], ["Ho", 0.5468, 0.5757, 0.7106], ["O", 0.0306, 0.377, 0.0186], ["O", 0.2768, 0.2222, 0.4439], ["O", 0.7538, 0.9366, 0.0255], ["Ho", 0.0855, 0.4856, 0.1642], ["O", 0.2408, 0.4519, 0.833], ["O", 0.8406, 0.9964, 0.5038], ["Ho", 0.6273, 0.5915, 0.0456], ["O", 0.455, 0.504, 0.1104], ["O", 0.8884, 0.7941, 0.7346], ["Ho", 0.2078, 0.8119, 0.4077], ["O", 0.404, 0.213, 0.18], ["O", 0.9703, 0.8175, 0.0139], ["Ho", 0.4027, 0.1114, 0.3411], ["O", 0.596, 0.2389, 0.0169], ["O", 0.0011, 0.5332, 0.765], ["Ho", 0.8357, 0.8261, 0.17], ["O", 0.8163, 0.0012, 0.2528]]}, "structure_after_r2scan": {"lattice_angstrom": [[11.332, 0.169, -0.237], [0.169, 11.263, 0.03], [-0.237, 0.03, 11.1]], "sites_fractional": [["O", 0.6966, 0.4776, 0.2071], ["Ho", 0.8838, 0.9602, 0.8855], ["Ho", 0.3571, 0.5593, 0.9516], ["O", 0.4838, 0.882, 0.7507], ["Ho", 0.2014, 0.0824, 0.5593], ["Ho", 0.4857, 0.8427, 0.1759], ["O", 0.012, 0.3255, 0.2525], ["O", 0.0291, 0.8286, 0.283], ["Ho", 0.7566, 0.8405, 0.5949], ["O", 0.9602, 0.4738, 0.4511], ["Ho", 0.3499, 0.6004, 0.2465], ["Ho", 0.616, 0.3108, 0.8443], ["Ho", 0.3251, 0.8315, 0.8399], ["O", 0.0843, 0.7065, 0.5346], ["O", 0.7049, 0.2245, 0.2422], ["Ho", 0.9548, 0.677, 0.8836], ["O", 0.6598, 0.7371, 0.1783], ["Ho", 0.8909, 0.1539, 0.6173], ["Ho", 0.0811, 0.2101, 0.1009], ["O", 0.4699, 0.4055, 0.6269], ["O", 0.2604, 0.9626, 0.9794], ["O", 0.8007, 0.7262, 0.4342], ["O", 0.616, 0.7013, 0.5912], ["O", 0.935, 0.3225, 0.6929], ["Ho", 0.9649, 0.6598, 0.3877], ["O", 0.2278, 0.956, 0.7166], ["Ho", 0.6192, 0.8445, 0.9103], ["Ho", 0.6462, 0.6197, 0.36], ["Ho", 0.1416, 0.8892, 0.1179], ["O", 0.2204, 0.4757, 0.3196], ["O", 0.5403, 0.4845, 0.8907], ["Ho", 0.8233, 0.3635, 0.318], ["O", 0.4889, 0.7388, 0.3463], ["Ho", 0.8661, 0.4845, 0.6252], ["Ho", 0.2075, 0.603, 0.6645], ["O", 0.7133, 0.9507, 0.7743], ["Ho", 0.3668, 0.3928, 0.4508], ["O", 0.4589, 0.1952, 0.8063], ["O", 0.4893, 0.4854, 0.3511], ["Ho", 0.9796, 0.0133, 0.3549], ["O", 0.7858, 0.2325, 0.4655], ["O", 0.1757, 0.2109, 0.7129], ["O", 0.3343, 0.9621, 0.4571], ["O", 0.0324, 0.1679, 0.482], ["Ho", 0.4661, 0.8169, 0.5286], ["Ho", 0.3234, 0.3221, 0.725], ["O", 0.5202, 0.9811, 0.0172], ["O", 0.6001, 0.9659, 0.5317], ["O", 0.757, 0.6878, 0.9394], ["O", 0.2222, 0.5949, 0.0857], ["O", 0.9365, 0.6192, 0.1943], ["Ho", 0.4009, 0.1414, 0.9996], ["O", 0.4733, 0.7329, 0.994], ["Ho", 0.64, 0.3297, 0.5487], ["Ho", 0.6952, 0.0733, 0.3938], ["O", 0.0985, 0.9403, 0.4944], ["O", 0.52, 0.2349, 0.4177], ["O", 0.2233, 0.428, 0.5772], ["O", 0.2171, 0.2197, 0.9637], ["O", 0.9897, 0.0255, 0.7375], ["O", 0.5494, 0.0089, 0.2619], ["O", 0.6886, 0.1967, 0.6956], ["O", 0.3743, 0.6478, 0.771], ["Ho", 0.5449, 0.3433, 0.2061], ["Ho", 0.6685, 0.0754, 0.118], ["O", 0.7291, 0.4684, 0.4617], ["Ho", 0.1009, 0.3416, 0.4364], ["Ho", 0.1465, 0.0764, 0.8512], ["Ho", 0.0708, 0.3691, 0.8286], ["O", 0.2902, 0.8046, 0.2221], ["Ho", 0.5646, 0.0496, 0.7015], ["O", 0.994, 0.0979, 0.974], ["O", 0.6995, 0.4454, 0.7121], ["O", 0.1179, 0.0526, 0.2186], ["Ho", 0.06, 0.8546, 0.6644], ["O", 0.3186, 0.6965, 0.5247], ["O", 0.1458, 0.7416, 0.8063], ["Ho", 0.5427, 0.5684, 0.7086], ["O", 0.0243, 0.3908, 0.0093], ["O", 0.2756, 0.2231, 0.4474], ["O", 0.7563, 0.9346, 0.0208], ["Ho", 0.0784, 0.4969, 0.1596], ["O", 0.2447, 0.4536, 0.8285], ["O", 0.8443, 0.9882, 0.5081], ["Ho", 0.6344, 0.5869, 0.052], ["O", 0.4613, 0.5106, 0.1163], ["O", 0.8954, 0.7954, 0.7434], ["Ho", 0.2095, 0.8153, 0.4077], ["O", 0.3938, 0.2167, 0.1777], ["O", 0.9815, 0.8287, 0.0094], ["Ho", 0.3967, 0.1107, 0.3396], ["O", 0.5842, 0.2373, 0.0211], ["O", 0.0049, 0.5413, 0.7565], ["Ho", 0.8432, 0.8088, 0.1562], ["O", 0.8087, 0.987, 0.2537]]}, "run_times": ["r²SCAN and HSE06 on the channel's crystal in our DFT code (4 atoms): 11 s on 16 vCPUs (Intel Xeon).", "melt, quench and vibrations of the glass with PET-MAD, 6 runs (95 atoms): 888 to 1,069 s each on 4 vCPUs (Intel Xeon).", "r²SCAN relaxation of the glass in our DFT code, 6 runs (95 atoms): 86 to 418 s each on 16 vCPUs (AMD EPYC).", "levels of the glass in our DFT code, once with HSE06 and twice with dielectric-dependent PBE0, 6 runs (95 atoms): 182 to 625 s each on 16 vCPUs (AMD EPYC, Intel Xeon).", "melt and quench of the insulator on the channel with PET-MAD, 10 runs (277 atoms): 748 to 1,591 s each on 16 vCPUs (AMD EPYC, Intel Xeon).", "r²SCAN relaxation of the stack in our DFT code, 10 runs (367 atoms): 427 to 1,681 s each on 16 vCPUs (Intel Xeon)."]}